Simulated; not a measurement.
{"formula": "Ag12GaSn3", "space_group": "P4/mmm", "property": "optical response and colour of a metal", "method": {"name": "r²SCAN", "program": "dft", "known_error": "In our tests on 21 metals, its reflectance near 633 nm missed the measured one by 4 percentage points in the median, but by 19 to 28 in copper, TiN and AuAl₂, and in an earlier test by 38 in VN."}, "notes": ["The spectrum is that of independent particles, without local fields or spin–orbit coupling. The free electrons' damping isn't calculated, but taken as 0.1 eV. The transitions between bands are smeared by 0.1 eV, and their lifetimes, which would smooth peaks and dips, are left out.", "A reflectance is a flat surface's at normal incidence, and the colour is that of its mirror reflection in daylight. They and ε are means over polarisations. The film is free-standing and has that mean ε, and the sunlight is AM1.5G. The sphere is far smaller than the wavelength, and a value for a range is a mean over photon energy. The dip is the lowest clear local minimum from 390 to 750 nm, and its place is only rough.", "r²SCAN puts the filled d bands of Ag too high, so any transitions from them begin too low, in a true metal by some tenths of an eV.", "The lowest plasmon is taken as the first energy at which ε₁ rises through zero with an ε₂ under 2, or under 5 if that zero is sharp.", "The remaining notes are on the crystal's structure and ground state.", "r²SCAN puts grey tin, the reference for Sn, about 0.1 eV per atom too far below white tin, the metal (against the real difference in Mehl et al., arXiv:2010.07168). So a metal's formation energy can be about 0.1 eV too high for each Sn atom, as our fit to measured intermetallics also finds, with a wide scatter. That changes its energy above the hull only where elemental Sn is a competing phase."], "values": {"unscreened_plasma_energy_of_free_electrons_eV": 7.42, "least_unscreened_plasma_energy_over_polarisations_eV": 6.9, "polarisation_of_plasmon_and_onset": "across c", "lowest_plasmon_eV": null, "interband_onset_eV": null, "reflectance_percent": {"450 nm": 61, "550 nm": 71, "633 nm": 86, "650 nm": 87}, "permittivity_at_633_nm": {"ε1": -17, "ε2": 5.9}, "dip_in_reflectance": {"wavelength_nm": 480, "reflectance_percent": 55}, "interband_ε2": {"0.5 eV": 69, "0.75 eV": 39, "1 eV": 25, "1.25 eV": 18, "1.5 eV": 14, "2 eV": 5.0, "3 eV": 8.6, "5 eV": 4.3}, "plasmonic_quality_−ε1/ε2_at_633_nm": 2.9, "colour_CIELAB": {"L*": 88, "a*": 9, "b*": 11, "C*": 14}, "sunlight_absorbed_by_an_opaque_piece_percent": 19, "daylight_through_a_10_nm_film_percent": 43, "width_of_hyperbolic_range_eV": 0.0, "absorption_of_a_small_sphere_in_water_um2_per_um3": {"400 to 700 nm": 21, "700 to 1350 nm": 1.7}, "mean_interband_ε2_from_800_to_2500_nm": 29}, "structure": {"cell": {"a": 4.201, "c": 16.658}, "sites": [["Ag", "1a", 0, 0, 0], ["Ag", "1b", 0, 0, 0.5], ["Ag", "2g", 0, 0, 0.2444], ["Ag", "4i", 0, 0.5, 0.1169], ["Ag", "4i", 0, 0.5, 0.3722], ["Ga", "1c", 0.5, 0.5, 0], ["Sn", "1d", 0.5, 0.5, 0.5], ["Sn", "2h", 0.5, 0.5, 0.2449]], "relaxed_in": "r²SCAN", "starting_structure": "a calculated one from the Alexandria database"}, "ground_state": {"method": "r²SCAN", "program": "dft", "energy_above_hull_meV_per_atom": 45, "magnetic_order": "none"}, "notes_on_the_results": {"notes": ["The free electrons' plasma energy is 7.42 eV (7.7 across c and 6.9 along c). The plasmon is given for light polarised across c, where the crystal conducts best. That polarisation's ε₁ first rises through zero at 8.38 eV, but with an ε₂ of 2.1 that is too damped to count as a plasmon. With such a loss a zero counts only if its width is under a fifth of its energy, and this one's width is 7.12 eV. That polarisation has no plasmon up to 22 eV.", "Up to 8 eV, the mean ε₂ of the transitions between bands has a local peak of 11 at 2.7 eV. For light polarised across c, the ε₂ of the transitions between bands is already over 1 at 0.3 eV, the lowest energy that is looked at, so no onset is given.", "Between 0.5 and 5 eV, a small sphere of it in water absorbs with its most prominent peak at 4.14 eV, where its cross-section for each volume is 114 μm² per μm³ and ε is −3.0 + 3.8i for the polarisation that absorbs most. The sphere's plasmon needs ε₁ near −3.5 and a small ε₂."]}, "run_times": {"this_property": ["r²SCAN single point with independent-particle optics (16 atoms, 200 k-points, 232 bands, k·p interpolation between the k-points): 5.2 min on 4 vCPUs (Intel Xeon)."]}}